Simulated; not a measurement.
{"molecule": "Si(NEtMe)(OMe)3", "what": "The cross section and rate for the ionisation of (ethylmethylamino)trimethoxysilane by electrons, with its polarisability, in the gas", "formula": "C6H17NO3Si", "ligands": {"NEtMe": "ethylmethylamido", "OMe": "methoxo"}, "about": "Each species is calculated as one molecule in vacuum, in its lowest form found. Molecules are chosen to fill series, and some have never been made.", "series": ["The ions of Si(OMe)3X, in the gas", "The ions of Si(NEtMe)X3, in the gas"], "method": {"structure": "The lowest form found of the neutral, a singlet, from starts that the learned potential OrbMol-v2 proposed. It was relaxed in ωB97X-D3(BJ), in PySCF.", "cross_section": "The binary-encounter-Bethe (BEB) model of Kim and Rudd (Phys. Rev. A 50, 3954), a formula with no fitted constant, on the binding and kinetic energies of Hartree–Fock orbitals from PySCF 2.15.1. Those are in def2-TZVP. The level with the largest share (99%) of the orbital that ωB97X-D3(BJ)'s ion lacks is moved to ωB97M-V's vertical ionisation energy, as is any that lies above that, and the others keep Hartree–Fock's energies, which are often too deep. The rates depend strongly on those levels, so they're rougher than the peak. It's the total over all the ions that a collision gives, but leaves out excitation followed by autoionisation. Orbitals of like energies are listed together. Atoms beyond Ne have that basis uncontracted, and SBKJC core potentials, after Huo and Kim (Chem. Phys. Lett. 319, 576). Ionisation from those cores is left out.", "on_G₀W₀'s_levels": "The same sum, on ωB97X-D3(BJ)'s orbitals in that basis, with their binding energies from PySCF's G₀W₀ (density-fitted, by analytic continuation), and with no level moved. Each estimates a band of the photoelectron spectrum, without spin–orbit coupling, though beyond about 20 eV a real band often breaks up into satellites. Levels that DFT puts deeper than 40 eV only keep DFT's energies, and are marked so. A level's make-up is Löwdin's, in the free atoms' orbitals.", "dipole_and_polarisability": "ωB97M-V without its VV10 term, in PySCF, with all electrons in x2c-TZVPPall and diffuse functions. The polarisability is the electronic part alone, from the dipole in small static fields."}, "checks_against_measurements": ["On 13 measured peak cross sections of main-group molecules (etchants, CO2 and halides of Si, Ga, Ge and Sn), BEB on Hartree–Fock's levels is off by a mean of 1.54 Å² (20.6%), and it misses the limits that were set beforehand (20% in values, 50% in their differences, and 85% of those with the right sign). Its mean signed error is -9.8%, and its largest is 3.71 Å². Its differences between related molecules are 38% off, and 10 of the 11 that are clearly not zero have the right sign. On those 13, BEB on G₀W₀'s levels is off by 22.7%, and misses the limits too. On 7 more (alcohols, oxides of nitrogen and C2H2), which are too few to judge, the two are off by 12.5% and 20.6%, or 16.1% and 19.5% with a rough value for SiMe4.", "The rates, and the cross sections away from the peak, aren't checked.", "On 240 measured photoelectron bands up to 20 eV, of 50 small closed-shell molecules with no metal (matched in order), G₀W₀ is off by a mean of 0.24 eV (1.6%) and at most 1.0 eV, which passes the limit of 3% that was set beforehand. On 58 measured first bands of closed shells, many with heavy atoms, G₀W₀ is off by a mean of 0.15 eV (1.3%) and at most 0.5 eV, which passes the limit of 3% that was set beforehand. Radicals' aren't checked.", "On 16 measured polarisabilities (of hydrides, halides, three metallocenes and OsO4), ωB97M-V is off by a mean of 0.31 Å³ (3.6%), which passes the limit of 6% that was set beforehand, as do its trends. It had no case like this one, so this counts as unchecked."], "vertical_ionisation_energy_eV": {"ωB97M-V": 8.33, "PBE0-D3(BJ)": 8.12, "r²SCAN-D4": 7.96, "B2GP-PLYP-D3(BJ)": 8.31}, "Hartree–Fock_orbitals_[binding_eV,kinetic_eV,electrons]": [[9.7, 44.3, 2, "moved to the ionisation energy"], [12.1, 52.8, 4], [12.4, 48.7, 2], [12.7, 49.6, 2], [13.0, 41.9, 4], [13.3, 39.6, 2], [13.6, 35.8, 2], [14.1, 33.1, 2], [14.7, 28.7, 2], [15.1, 36.1, 2], [16.0, 36.5, 4], [16.3, 40.1, 4], [16.6, 35.9, 4], [17.1, 34.8, 4], [18.0, 40.2, 4], [18.1, 33.4, 2], [19.5, 40.6, 2], [22.1, 36.0, 2], [24.7, 40.4, 4], [25.2, 39.9, 4], [27.2, 37.0, 2], [32.5, 46.3, 2], [36.3, 70.6, 4], [37.2, 64.9, 2], [306.3, 436.0, 12], [422.5, 601.8, 2], [558.9, 794.3, 6]], "BEB_cross_section_Å²": {"10 eV": 0.279, "12 eV": 0.607, "15 eV": 2.17, "20 eV": 6.89, "30 eV": 15.1, "50 eV": 22.6, "70 eV": 24.7, "100 eV": 24.7, "200 eV": 20.2, "500 eV": 12.1, "1000 eV": 7.41}, "its_peak": {"eV": 82, "Å²": 25.0}, "BEB_rate_coefficient_for_Maxwellian_electrons_m³_per_s": {"kT = 2 eV": {"value": 4.5e-16, "with_the_methods'_highest_and_lowest_ionisation_energies": [4.5e-16, 5.4e-16]}, "kT = 3 eV": {"value": 3.6e-15, "with_the_methods'_highest_and_lowest_ionisation_energies": [3.6e-15, 3.9e-15]}, "kT = 5 eV": {"value": 2.5e-14, "with_the_methods'_highest_and_lowest_ionisation_energies": [2.5e-14, 2.6e-14]}, "kT = 10 eV": {"value": 1.5e-13, "with_the_methods'_highest_and_lowest_ionisation_energies": [1.5e-13, 1.5e-13]}}, "on_G₀W₀'s_levels": {"G₀W₀_levels_[binding_eV,kinetic_eV,electrons,make-up]": [[8.7, 46.2, 2, "66% N 2p"], [10.7, 56.8, 4, "72% O 2p"], [11.2, 52.9, 2, "60% O 2p"], [11.5, 53.5, 2, "59% O 2p"], [11.7, 51.3, 2, "54% O 2p"], [12.0, 43.0, 2, "37% O 2p, 28% H 1s"], [12.4, 36.9, 2, "40% C 2p, 36% H 1s"], [12.8, 35.3, 2, "43% C 2p, 33% H 1s"], [13.2, 33.3, 2, "59% C 2p, 26% H 1s"], [13.8, 29.6, 2, "62% C 2p, 34% H 1s"], [14.0, 37.0, 2, "48% C 2p, 21% N 2p"], [14.9, 36.8, 6, "47% C 2p, 23% H 1s"], [15.4, 35.0, 4, "48% C 2p, 22% O 2p"], [15.4, 36.4, 4, "45% C 2p, 28% O 2p"], [15.8, 33.1, 2, "47% C 2p, 20% H 1s"], [16.5, 39.6, 4, "40% O 2p, 33% C 2p"], [16.6, 32.9, 2, "40% C 2p, 20% O 2p"], [17.8, 40.2, 2, "30% O 2p, 28% C 2p"], [19.8, 36.9, 2, "28% H 1s, 25% C 2s"], [21.8, 40.3, 2, "38% C 2s, 32% H 1s"], [22.3, 43.6, 4, "38% C 2s, 31% H 1s"], [22.7, 39.3, 2, "37% C 2s, 26% H 1s"], [23.9, 38.0, 2, "53% C 2s, 27% H 1s"], [27.7, 47.1, 2, "43% N 2s, 26% C 2s"], [30.8, 70.9, 4, "66% O 2s"], [31.6, 64.2, 2, "62% O 2s"], [280.2, 435.6, 12, "99% C 1s", "DFT's"], [391.5, 601.3, 2, "100% N 1s", "DFT's"], [522.6, 793.8, 6, "100% O 1s", "DFT's"]], "BEB_cross_section_Å²": {"10 eV": 0.199, "12 eV": 0.802, "15 eV": 3.11, "20 eV": 9.06, "30 eV": 18.3, "50 eV": 26.3, "70 eV": 28.3, "100 eV": 27.9, "200 eV": 22.6, "500 eV": 13.4, "1000 eV": 8.19}, "its_peak": {"eV": 78, "Å²": 28.4}, "BEB_rate_coefficient_for_Maxwellian_electrons_m³_per_s": {"kT = 2 eV": 5.6e-16, "kT = 3 eV": 4.7e-15, "kT = 5 eV": 3.3e-14, "kT = 10 eV": 1.8e-13}, "agreement": "Its first level, at 8.65 eV, is 4% above ωB97M-V's vertical ionisation energy. Its peak is 14% above that on Hartree–Fock's levels, and its rate at kT = 3 eV is 30% above theirs."}, "in_ωB97M-V": {"dipole_moment_D": 0.87, "mean_polarisability_Å³": 17.4}, "atoms_in_ωB97X-D3(BJ)_Å": "Si 0.000 0.000 0.000; C -3.002 1.826 -0.573; C -1.521 2.174 -0.728; N -0.689 1.050 -1.146; C -0.801 0.689 -2.548; H -3.434 1.454 -1.515; H -3.134 1.045 0.193; H -3.584 2.710 -0.266; H -1.130 2.552 0.228; H -1.399 2.991 -1.463; H -0.487 1.528 -3.196; H -1.832 0.413 -2.838; H -0.155 -0.173 -2.772; C 2.354 -0.212 -1.232; O 1.206 -0.858 -0.709; H 3.026 -0.978 -1.648; H 2.089 0.499 -2.034; H 2.893 0.343 -0.446; C -1.676 -2.065 -0.163; O -1.007 -1.119 0.650; H -0.959 -2.719 -0.689; H -2.316 -2.689 0.480; H -2.317 -1.568 -0.912; C 0.873 0.370 2.499; O 0.515 0.923 1.243; H 1.177 1.193 3.164; H 0.026 -0.167 2.954; H 1.719 -0.332 2.399", "run_times": ["ωB97X-D3(BJ) relaxations of a neutral species, with its vibrations, and its single points in four functionals and with spin–orbit coupling, and its ions at that structure, its Hartree–Fock orbitals and its dipole in small fields, in PySCF (28 atoms): 1,736 s on 16 vCPUs (AMD EPYC).", "ωB97X-D3(BJ) single points of a neutral and its cation, with the neutral's Hartree–Fock orbitals and G0W0 levels, in PySCF (28 atoms): 273 s on 16 vCPUs (AMD EPYC)."]}